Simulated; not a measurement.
{"material": "P6₃/mcm Hf₅Al₃N(10-10) on Fm-3m NbN(100)", "family": "joints between two conductors", "design": {"substrate": "NbN", "film": "Hf5Al3N", "fit": 1}, "method": "One abrupt interface between two stoichiometric slabs in vacuum, at 0 K, with the film strained to the substrate. Indices are on the axes of each space group's standard setting. Each crystal was relaxed beforehand in r²SCAN+rVV10 in VASP. The learned potential PET-MAD ranked its faces and endings, and with D3 chose the arrangement, and but for magnetic metals and some other magnets set the film's thinning and inner displacements and each slab's far face, which DFT holds as they are. r²SCAN+rVV10 in our DFT code (PAW, 480 eV, dipole correction) relaxed up to 6 Å on each side of the interface, and the same atoms of each slab alone, for up to three pairs of endings. The values are those of the pair with the highest work of separation less the cost of its two cuts, which is the potential's less what the bare slabs gain in DFT.", "check_against_measurements": {"summary": "The works were compared with published values for 30 pairs. The 6 pairs of solid elements, whose values rest on estimated surface energies, were 0.27 J/m² off (root mean square), but the 24 of a metal on a carbide, nitride or boride, mostly measured as liquid drops and then raised by 28% (the median by which the solid metals' calculated surface energies exceed their liquids' measured surface tensions), were 1.3 J/m² too high on average, and their differences hardly beat predicting none (1.15 against 1.26 J/m²). The work functions of 41 faces, nearly all of elements, were 0.31 eV off, and 0.11 eV too low on average. Works between other compounds, and the distance, are unchecked. About a fifth of the library was added after this comparison: most of its magnets, ordered alloys and semimetals, every crystal of over 24 atoms, and those with Pr, Nd or a noble gas.", "properties": {"work of separation": {"bar": "missed, with an error in a change of 1.18 J/m², against a bar of 0.45 and 1.44 for predicting no change", "least_change_taken_as_resolved": "1.45 J/m²"}, "contact potential": {"bar": "missed, with an error in a change of 0.41 eV, against a bar of 0.30 and 0.82 for predicting no change", "least_change_taken_as_resolved": "0.45 eV"}}}, "warnings": ["Nothing tests how far the two crystals would react in time, or whether this interface could be grown. Other faces, endings or oxygen contents can give very different values."], "caution": "Some of these results are doubtful; see the notes after them.", "substrate": {"formula": "NbN", "space_group": "Fm-3m", "lattice_lengths_A": [4.404, 4.404, 4.404], "face": "(100)", "cells_in_the_ending": 1, "outer_planes_before_relaxing": "NbN, NbN at 2.2 Å", "on_the_relaxed_bare_face": "each element's outermost atom lies at a depth of 0.0 Å for N and 0.4 Å for Nb", "bare_work_function_eV": 3.16}, "film": {"formula": "Hf5Al3N", "space_group": "P6_3/mcm", "lattice_lengths_A": [8.031, 8.031, 5.629], "face": "(10-10)", "cells_in_the_ending": 1, "outer_planes_before_relaxing": "Al₂, Hf₂ at 0.5 Å, Hf₂ at 1.2 Å, Hf₂Al₂N₂ at 2.8 Å", "on_the_relaxed_bare_face": "each element's outermost atom lies at a depth of 0.0 Å for Al, 0.6 Å for Hf and 2.9 Å for N", "note": "The lattice lengths are the unstrained crystal's, and the bare levels the strained film's.", "bare_work_function_eV": 4.64}, "fit": "2 cells of Hf₅Al₃N(10-10) on 9 of NbN(100), with [1-21-3] along [011], in 87.3 Å² and 180 atoms; the film is strained by +1.4% and −4.8% in the plane and +1.3% along its normal", "values": {"work_of_separation_J_per_m2": 2.55, "shortest_distance_across_A": 2.04, "contact_potential_eV": 1.48}, "standard_errors": {}, "definitions": {"work_of_separation_J_per_m2": "The energy to part the interface into two relaxed slabs, with the film still strained.", "shortest_distance_across_A": "The shortest distance between an atom of the substrate and one of the film.", "contact_potential_eV": "The film's work function less the substrate's, on the bare faces that join."}, "search": ["the learned potential PET-MAD, with D3's dispersion, relaxed 32 placings, and has a work of separation of 2.59 J/m² for this one", "NbN ends, before relaxing and in one cell of its face, in NbN, NbN at 2.2 Å", "Hf₅Al₃N ends, before relaxing and in one cell of its face, in Al₂, Hf₂ at 0.5 Å, Hf₂ at 1.2 Å, Hf₂Al₂N₂ at 2.8 Å"], "other_endings": [], "bonding": "shortest distance across 2.04 Å (Al–N, the film's atom first); contacts within 1.17 times their covalent radii and 0.7 Å of both atoms' shortest: Al–N 2.3 per nm² at 2.04–2.15 Å, Hf–N 4.6 per nm² at 2.20–2.30 Å, Al–Nb 9.2 per nm² at 2.62–3.31 Å, Hf–Nb 9.2 per nm² at 2.85–3.48 Å", "structure": {"cell_A": [[-9.343, 0.0, 0.0], [-3.114, -9.343, 0.0], [0.0, 0.0, 40.32]], "symbols": "Nb N Nb N Nb N Nb N Nb N Nb N Nb N Nb N Nb N Nb N Nb N Nb N Nb N Nb N Nb N Nb N Nb N Nb N Nb N Nb N Nb N Nb N Nb N Nb N Nb N Nb N Nb N Nb N Nb N Nb N Nb N Nb N Nb N Nb N Nb N Nb N Nb N Nb N Nb N Nb N Nb N Nb N Nb N Nb N Nb N Nb N Nb N Nb N Nb N Nb N Nb N Nb N Nb N Nb N Al Al Hf Hf Hf Hf Hf Hf Al Al N N Hf Hf Hf Hf Al Al Al Al Hf Hf Hf Hf Hf Hf Al Al N N Hf Hf Hf Hf Al Al Al Al Hf Hf Hf Hf Hf Hf Al Al N N Hf Hf Hf Hf Al Al Al Al Hf Hf Hf Hf Hf Hf Al Al N N Hf Hf Hf Hf Al Al", "substrate_atoms": 108, "positions_from_the_learned_potential_A": [[-7.78, -4.67, 7.39], [-9.34, -6.23, 7.11], [-9.34, -6.23, 9.31], [-7.78, -4.67, 9.5], [-7.79, -4.67, 11.66], [-9.34, -6.23, 11.66], [-9.36, -5.97, 13.82], [-7.76, -4.43, 13.9], [-7.9, -4.72, 16.11], [-9.49, -6.29, 15.97], [-9.29, -6.16, 18.13], [-7.78, -4.55, 18.28], [-7.78, -1.56, 7.39], [-9.34, -3.11, 7.11], [-9.34, -3.11, 9.31], [-7.78, -1.56, 9.5], [-7.79, -1.56, 11.66], [-9.34, -3.11, 11.66], [-9.51, -3.15, 13.82], [-8.01, -1.53, 13.83], [-7.69, -1.49, 16.0], [-9.34, -2.99, 16.03], [-9.42, -3.02, 18.26], [-7.81, -1.51, 18.22], [-4.67, -4.67, 7.39], [-6.22, -6.23, 7.11], [-6.23, -6.23, 9.31], [-4.67, -4.67, 9.5], [-4.67, -4.67, 11.66], [-6.23, -6.23, 11.66], [-6.49, -6.18, 13.78], [-4.8, -4.67, 13.76], [-4.69, -4.48, 15.94], [-6.17, -6.14, 15.92], [-6.31, -6.2, 18.1], [-4.77, -4.57, 18.07], [-4.67, -1.56, 7.39], [-6.22, -3.11, 7.11], [-6.23, -3.11, 9.31], [-4.67, -1.56, 9.5], [-4.67, -1.56, 11.66], [-6.23, -3.11, 11.66], [-6.2, -2.88, 13.88], [-4.65, -1.28, 13.8], [-4.78, -1.58, 15.97], [-6.34, -3.12, 16.12], [-6.22, -3.08, 18.72], [-4.78, -1.53, 18.17], [-7.78, -7.79, 7.39], [-9.34, -9.34, 7.11], [-9.34, -9.34, 9.31], [-7.78, -7.78, 9.5], [-7.79, -7.79, 11.66], [-6.23, 0.0, 11.66], [-6.39, -0.01, 13.91], [-7.99, -7.76, 13.91], [-7.82, -7.64, 16.14], [-9.35, -9.24, 16.18], [-6.31, -0.0, 18.61], [-7.79, -7.83, 18.33], [-10.89, -4.67, 7.39], [-3.11, -6.23, 7.11], [-3.11, -6.23, 9.31], [-10.9, -4.67, 9.5], [-10.9, -4.67, 11.66], [-3.11, -6.23, 11.66], [-3.18, -6.24, 13.93], [-1.78, -4.6, 13.87], [-10.84, -4.6, 16.06], [-3.16, -6.1, 16.16], [-3.33, -6.11, 18.56], [-1.66, -4.63, 18.23], [-1.55, -1.56, 7.39], [-3.11, -3.11, 7.11], [-3.11, -3.11, 9.31], [-1.56, -1.56, 9.5], [-1.56, -1.56, 11.66], [-3.11, -3.11, 11.66], [-3.33, -3.0, 13.87], [-1.64, -1.47, 13.94], [-1.63, -1.45, 16.23], [-3.09, -3.04, 16.12], [-3.24, -3.09, 18.42], [-1.6, -1.48, 18.39], [-4.67, -7.79, 7.39], [-6.22, -9.34, 7.11], [-6.23, -9.34, 9.31], [-4.67, -7.78, 9.5], [-4.67, -7.79, 11.66], [-3.11, 0.0, 11.66], [-6.21, -9.13, 13.79], [-4.79, -7.56, 13.78], [-4.61, -7.78, 15.94], [-6.32, -9.26, 15.98], [-3.14, -0.05, 18.21], [-4.74, -7.71, 18.04], [-10.89, -7.79, 7.39], [-12.45, -9.34, 7.11], [-12.46, -9.34, 9.31], [-10.9, -7.78, 9.5], [-10.9, -7.79, 11.66], [-9.34, 0.0, 11.66], [-3.2, -9.15, 13.88], [-10.86, -7.64, 13.79], [-11.06, -7.79, 15.97], [-9.36, -0.06, 16.14], [-3.21, -9.1, 18.37], [-10.93, -7.68, 18.13], [-2.43, -3.28, 33.21], [-4.8, -8.41, 33.21], [-6.7, -1.18, 32.71], [-5.17, -3.54, 32.52], [-3.56, -0.56, 31.78], [-9.87, -1.82, 31.78], [-2.7, -3.39, 30.24], [-4.51, -8.34, 30.24], [-8.03, -0.51, 30.25], [-5.4, -1.88, 30.26], [-6.72, -8.2, 30.23], [-2.05, -1.2, 30.24], [-9.88, -1.82, 28.64], [-3.55, -0.56, 28.63], [-3.6, -5.86, 27.91], [-11.39, -8.2, 27.91], [-4.71, -8.44, 27.4], [-2.5, -3.29, 27.4], [-8.72, -0.96, 26.04], [-4.71, -1.43, 26.04], [-6.71, -8.2, 25.53], [-2.04, -1.19, 25.53], [-3.58, -7.6, 24.79], [-3.6, -4.16, 24.82], [-8.94, -1.05, 23.27], [-4.46, -1.32, 23.3], [-1.73, -2.87, 23.05], [-5.45, -8.87, 22.97], [-3.59, -5.87, 23.26], [-11.41, -8.24, 23.22], [-3.73, -4.06, 21.69], [-3.51, -7.47, 21.65], [-7.2, -7.98, 20.51], [-1.76, -1.28, 20.58], [-4.57, -1.43, 20.36], [-8.28, -1.55, 20.23], [-8.66, -7.95, 33.21], [-7.92, -3.74, 33.21], [-3.59, -5.86, 32.71], [-11.4, -8.21, 32.52], [-9.79, -5.23, 31.78], [-6.76, -6.49, 31.78], [-8.93, -8.07, 30.24], [-7.62, -3.67, 30.24], [-4.91, -5.18, 30.25], [-2.29, -6.55, 30.26], [-9.83, -3.53, 30.23], [-8.27, -5.87, 30.24], [-6.76, -6.5, 28.64], [-9.78, -5.24, 28.63], [-6.71, -1.19, 27.91], [-5.16, -3.53, 27.91], [-7.82, -3.76, 27.4], [-8.72, -7.96, 27.4], [-5.61, -5.63, 26.04], [-10.93, -6.11, 26.04], [-9.83, -3.53, 25.53], [-8.27, -5.87, 25.53], [-6.7, -2.92, 24.86], [-9.86, -8.8, 24.83], [-5.82, -5.73, 23.25], [-10.73, -6.04, 23.21], [-8.09, -7.42, 23.11], [-8.58, -4.2, 23.1], [-6.69, -1.23, 23.39], [-5.12, -3.54, 23.36], [-9.85, -9.1, 21.77], [-6.48, -2.88, 21.79], [-10.72, -4.49, 20.41], [-8.0, -4.93, 20.42], [-10.67, -7.28, 20.06], [-5.45, -5.74, 20.52]], "relaxed_positions_A": [[-7.78, -4.67, 7.39], [-9.34, -6.23, 7.11], [-9.34, -6.23, 9.31], [-7.78, -4.67, 9.5], [-7.79, -4.67, 11.66], [-9.34, -6.23, 11.66], [-9.1, -6.27, 13.79], [-7.77, -4.53, 13.91], [-7.79, -4.79, 16.15], [-9.47, -6.25, 15.9], [-9.22, -6.22, 18.07], [-7.73, -4.65, 18.32], [-7.78, -1.56, 7.39], [-9.34, -3.11, 7.11], [-9.34, -3.11, 9.31], [-7.78, -1.56, 9.5], [-7.79, -1.56, 11.66], [-9.34, -3.11, 11.66], [-9.48, -3.17, 13.81], [-7.98, -1.57, 13.8], [-7.69, -1.58, 15.98], [-9.33, -3.12, 16.05], [-9.34, -2.99, 18.31], [-7.74, -1.56, 18.18], [-4.67, -4.67, 7.39], [-6.22, -6.23, 7.11], [-6.23, -6.23, 9.31], [-4.67, -4.67, 9.5], [-4.67, -4.67, 11.66], [-6.23, -6.23, 11.66], [-6.44, -6.23, 13.83], [-4.82, -4.66, 13.76], [-4.6, -4.56, 15.93], [-6.1, -6.24, 15.92], [-6.21, -6.26, 18.09], [-4.73, -4.61, 18.08], [-4.67, -1.56, 7.39], [-6.22, -3.11, 7.11], [-6.23, -3.11, 9.31], [-4.67, -1.56, 9.5], [-4.67, -1.56, 11.66], [-6.23, -3.11, 11.66], [-6.25, -2.91, 13.86], [-4.47, -1.56, 13.79], [-4.75, -1.64, 15.96], [-6.28, -3.18, 16.1], [-6.28, -3.14, 18.82], [-4.75, -1.65, 18.16], [-7.78, -7.79, 7.39], [-9.34, -9.34, 7.11], [-9.34, -9.34, 9.31], [-7.78, -7.78, 9.5], [-7.79, -7.79, 11.66], [-6.23, 0.0, 11.66], [-6.23, -0.19, 13.88], [-7.79, -7.99, 13.89], [-7.79, -7.69, 16.11], [-9.31, -9.3, 16.11], [-6.21, -0.11, 18.34], [-7.73, -7.87, 18.27], [-10.89, -4.67, 7.39], [-3.11, -6.23, 7.11], [-3.11, -6.23, 9.31], [-10.9, -4.67, 9.5], [-10.9, -4.67, 11.66], [-3.11, -6.23, 11.66], [-3.11, -6.1, 13.85], [-1.44, -4.82, 13.84], [-10.98, -4.63, 16.02], [-3.14, -6.22, 16.12], [-3.23, -6.22, 18.55], [-1.57, -4.67, 18.19], [-1.55, -1.56, 7.39], [-3.11, -3.11, 7.11], [-3.11, -3.11, 9.31], [-1.56, -1.56, 9.5], [-1.56, -1.56, 11.66], [-3.11, -3.11, 11.66], [-3.07, -3.27, 13.94], [-1.59, -1.62, 13.92], [-1.51, -1.44, 16.14], [-3.06, -3.0, 16.19], [-3.23, -3.2, 18.42], [-1.49, -1.49, 18.35], [-4.67, -7.79, 7.39], [-6.22, -9.34, 7.11], [-6.23, -9.34, 9.31], [-4.67, -7.78, 9.5], [-4.67, -7.79, 11.66], [-3.11, 0.0, 11.66], [-6.05, -9.29, 13.81], [-4.67, -7.59, 13.75], [-4.58, -7.91, 15.93], [-6.29, -9.32, 16.0], [-2.97, -0.01, 18.18], [-4.56, -7.87, 18.05], [-10.89, -7.79, 7.39], [-12.45, -9.34, 7.11], [-12.46, -9.34, 9.31], [-10.9, -7.78, 9.5], [-10.9, -7.79, 11.66], [-9.34, 0.0, 11.66], [-3.2, -9.29, 13.96], [-10.86, -7.79, 13.78], [-11.01, -7.84, 15.95], [-9.25, -0.08, 16.25], [-3.02, -9.25, 18.77], [-10.89, -7.74, 18.12], [-2.35, -3.4, 33.23], [-4.73, -8.53, 33.23], [-6.63, -1.31, 32.73], [-5.1, -3.66, 32.55], [-3.48, -0.68, 31.8], [-9.8, -1.94, 31.81], [-2.62, -3.52, 30.26], [-4.43, -8.47, 30.26], [-7.95, -0.63, 30.28], [-5.33, -2.01, 30.28], [-6.65, -8.32, 30.25], [-1.97, -1.32, 30.26], [-9.8, -1.95, 28.66], [-3.48, -0.69, 28.66], [-3.53, -5.99, 27.93], [-11.31, -8.33, 27.93], [-4.63, -8.56, 27.42], [-2.42, -3.42, 27.42], [-8.65, -1.08, 26.06], [-4.63, -1.56, 26.06], [-6.64, -8.32, 25.55], [-1.97, -1.32, 25.55], [-3.5, -7.72, 24.81], [-3.53, -4.28, 24.87], [-8.86, -1.19, 23.36], [-4.4, -1.41, 23.29], [-1.64, -3.0, 23.05], [-5.42, -8.96, 23.0], [-3.5, -6.0, 23.25], [-11.33, -8.4, 23.17], [-3.68, -4.2, 21.73], [-3.38, -7.7, 21.61], [-7.33, -8.1, 20.42], [-1.84, -1.33, 20.62], [-4.57, -1.52, 20.3], [-8.72, -2.41, 20.87], [-8.58, -8.07, 33.23], [-7.84, -3.86, 33.23], [-3.52, -5.98, 32.73], [-11.33, -8.33, 32.55], [-9.71, -5.36, 31.8], [-6.69, -6.61, 31.81], [-8.85, -8.19, 30.26], [-7.55, -3.79, 30.26], [-4.84, -5.31, 30.28], [-2.21, -6.68, 30.28], [-9.76, -3.65, 30.25], [-8.2, -5.99, 30.26], [-6.69, -6.62, 28.66], [-9.71, -5.36, 28.66], [-6.64, -1.32, 27.93], [-5.08, -3.65, 27.93], [-7.75, -3.89, 27.42], [-8.65, -8.09, 27.42], [-5.54, -5.75, 26.06], [-10.86, -6.23, 26.06], [-9.75, -3.65, 25.55], [-8.2, -5.99, 25.55], [-6.6, -3.07, 24.88], [-9.8, -8.92, 24.82], [-5.72, -5.9, 23.29], [-10.7, -6.16, 23.19], [-8.02, -7.58, 23.11], [-8.53, -4.33, 23.09], [-6.62, -1.39, 23.39], [-5.01, -3.67, 23.42], [-9.9, -9.41, 21.65], [-6.35, -3.11, 21.83], [-10.67, -4.57, 20.37], [-7.95, -5.17, 20.46], [-10.47, -7.34, 20.07], [-5.38, -5.98, 20.56]], "largest_force_eV_per_A": 0.077}, "notes_on_the_results": {"warnings": ["The joined cell has rearranged, moving an atom of Al in Hf₅Al₃N by 1.4 Å, and another search could end elsewhere."]}, "run_times": ["structure search with the learned potential PET-MAD and D3 (180 atoms): 380 s on 16 vCPUs (AMD EPYC).", "r²SCAN+rVV10 relaxation of a slab in our DFT code, 4 runs (72 to 180 atoms): 220 to 1,501 s each on 16 vCPUs (AMD EPYC, Intel Xeon).", "r²SCAN+rVV10 single point of a slab in our DFT code (180 atoms): 296 s on 60 vCPUs (Intel Xeon).", "r²SCAN+rVV10 single point of a slab in our DFT code, 2 runs (72 to 108 atoms): 211 to 319 s each on 16 vCPUs (Intel Xeon)."]}